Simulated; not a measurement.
{"material": "amorphous Ta₅₄Zn₃₀Si₁₆ oxide", "family": "optical oxide films and glasses", "design": {"base": "Ta", "second": "Zn", "second_percent": 30, "third": "Si", "third_percent": 16, "fourth": null, "fourth_percent": 0}, "nominal_atomic_percent": {"O": 66.33, "Si": 5.39, "Ta": 18.18, "Zn": 10.1}, "method": "The learned potential PET-MAD-S 1.6 cooled 6 melts of about 99 atoms (starting temperature 3700 to 4400 K) at 82 to 98 K/ps, with its pressure corrected to DFT's, to 45% of their starting temperature, and then to 300 K in a few ps. r²SCAN+rVV10 then relaxed each glass's atoms and volume at 0 K. Springs kept the hot anions from pairing. So fast a quench leaves more disorder than a real glass has, and the composition may really crystallise or unmix. VASP then calculated the cells in r²SCAN+rVV10 at one k-point, without spin. A cell counts as relaxed if no force is over 0.15 eV/Å. A learned potential proposes how the ions follow a strain or a field, and directions in which it slides are pinned. That can leave one cell's modulus a fifth too high. The moduli are Voigt's averages, an upper bound. Neighbours are counted within 1.32 times the cation's usual distance to its three nearest anions, and their means are over the cations. The mean bond length averages each kind of bond's median. The formation energy is from the elements' crystals and molecules, whose runs had their own cutoff and k-meshes, with no correction. The electrons' responses are plain r²SCAN's. The spectrum is of independent electrons on a finer mesh, with the empty bands raised by HSE06's shift. Tauc's line is fitted where α is 30,000 to 200,000 per cm, and no gap is given where it ends well below the cells' lowest transitions. The index is at 633 nm, from ε∞ in a finite field, with that spectrum's dispersion.", "check_against_measurements": {"summary": "Against measurements on dense films and bulk glasses of oxides and oxynitrides, this method's mean error, and its root-mean-square error in a change, were: density 1% low and 5% (45 cases); Young's modulus 18% low and 21% (29 cases); index 1% high and 3% (34 cases); dielectric constant κ 3% low and 37% (76 cases); Tauc gap 13% low and 23% (31 cases, and 1 with no value). Over amorphous materials of all sorts, they were 1% high and 2% for 50 bond lengths, and 1% high and 13% for 53 coordination numbers. No formation energy or thermal conductivity was compared.", "properties": {"density": {"bar": "met", "least_change_taken_as_resolved": "12%"}, "Young's modulus": {"bar": "missed, with an error in a change of 21% (23% among films), against a bar of 11% and 64% for predicting no change", "least_change_taken_as_resolved": "26%"}, "refractive index": {"bar": "missed, with an error in a change of 4.1% among films, against a bar of 3.5% and 19% for predicting no change", "least_change_taken_as_resolved": "7%"}, "dielectric constant κ": {"bar": "missed, with an error in a change of 37% (45% among films), against a bar of 15% and 90% for predicting no change", "least_change_taken_as_resolved": "57%"}, "Tauc gap": {"bar": "missed, with an error in a change of 23%, against a bar of 9% and 39% for predicting no change", "least_change_taken_as_resolved": "26%"}, "mean bond length": {"bar": "missed, with an error in a change of 2.7% among films, against a bar of 2% and 22% for predicting no change", "least_change_taken_as_resolved": "4%"}, "mean coordination number": {"bar": "missed, with an error in a change of 13% (15% among films), against a bar of 10% and 69% for predicting no change", "least_change_taken_as_resolved": "17%"}}}, "density_g_per_cm3": {"mean": 6.447, "standard_error": 0.054, "cells": 6}, "youngs_modulus_gpa": {"mean": 87.348, "standard_error": 4.182, "cells": 6}, "refractive_index": {"mean": 1.975, "standard_error": 0.004, "cells": 4}, "static_dielectric_constant": {"mean": 14.04, "standard_error": 0.427, "cells": 4}, "tauc_gap_ev": {"mean": 4.764, "standard_error": 0.037, "cells": 4}, "mean_coordination": {"mean": 5.04, "standard_error": 0.045, "cells": 6}, "mean_bond_length_angstrom": {"mean": 1.931, "standard_error": 0.007, "cells": 6}, "formation_energy_ev_per_atom": {"mean": -2.719, "standard_error": 0.007, "cells": 6}, "reuss_lower_bound_on_youngs_modulus_gpa": 79.163, "neighbours": {"O": {"Si": {"number": 0.325, "median_distance_angstrom": 1.625}, "Ta": {"number": 1.556, "median_distance_angstrom": 1.965}, "Zn": {"number": 0.678, "median_distance_angstrom": 2.002}}, "Si": {"O": {"number": 4.0, "median_distance_angstrom": 1.625}}, "Ta": {"O": {"number": 5.676, "median_distance_angstrom": 1.965}}, "Zn": {"O": {"number": 4.45, "median_distance_angstrom": 2.002}}}, "spectrum": {"note": "Near and below the gap it includes the defect states that so fast a quench leaves.", "photon_energy_ev": [3.8, 4.3, 4.8, 5.3, 5.8, 6.3, 6.8, 7.3, 7.8], "epsilon_2": [0.0, 0.002, 0.041, 0.482, 1.668, 3.165, 4.244, 4.521, 4.316]}, "notes_on_the_results": {"remarks": ["HSE06's highest filled and lowest empty levels at Γ, which may be a defect's, lie 4.79, 4.81, 4.78, 4.19 eV apart in the cells. It puts the six levels on each side of the gap 1.14 eV further apart, on average, than r²SCAN does.", "Tauc's line is fitted to the cells' mean r²SCAN spectrum of independent electrons, raised by that much, where α is 30,000 to 200,000 cm⁻¹. α first reaches 10,000 cm⁻¹ at 4.95 eV and 100,000 cm⁻¹ at 5.55 eV.", "The cells' own indices are 1.967, 1.972, 1.977, 1.985, and those cells' mean density is 6.506 g/cm³."]}, "run_times": ["melt and quench on the learned potential PET-MAD-S 1.6 (with VASP's single points, to correct its pressure), 6 runs (98 to 101 atoms): 4,174 to 5,023 s each on 4 vCPUs (Intel Xeon).", "r²SCAN+rVV10 relaxation in VASP, 6 runs (98 to 101 atoms): 575 to 3,801 s each on 16 vCPUs (AMD EPYC, Intel Xeon).", "r²SCAN response to a field in VASP, 4 runs (98 to 101 atoms): 1,401 to 2,098 s each on 16 vCPUs (AMD EPYC, Intel Xeon).", "r²SCAN+rVV10 force constants in VASP, 4 runs (98 to 101 atoms): 1,192 to 1,677 s each on 16 vCPUs (AMD EPYC, Intel Xeon).", "r²SCAN+rVV10 elastic constants in VASP, 6 runs (98 to 101 atoms): 1,836 to 3,522 s each on 16 vCPUs (AMD EPYC, Intel Xeon).", "HSE06 levels in VASP, 4 runs (98 to 101 atoms): 198 to 374 s each on 16 vCPUs (AMD EPYC, Intel Xeon).", "r²SCAN optical spectrum in VASP, 4 runs (98 to 101 atoms): 599 to 915 s each on 16 vCPUs (AMD EPYC, Intel Xeon)."]}